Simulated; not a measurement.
{"formula": "RbZnCrCl6", "space_group": "P312", "property": "magnetic ground state among collinear orders", "method": {"name": "r²SCAN+U+rVV10 (U = 1 eV on Cr)", "program": "dft", "known_error": "On oxides and halides with a U in our tests, it told rightly whether a magnet has a net moment or is an antiferromagnet in 158 of 184, missed measured ordered moments by 0.3 μB on average, and gave an order to 10 of 11 that really have none. Its competing phases and elements may have used any of our builds. Put on one zero, their energies agreed within 0.13 meV per atom in nine of ten, but about one magnetic run in fifty ended in another state."}, "notes": ["The moments are spins alone, and a site's is that within a sphere whose radius is about 0.4 of its atom's shortest bond.", "In our tests on five chlorides and bromides, the gap in r²SCAN with a U was up to 1.5 eV too narrow."], "caution": "Some of these results are doubtful; see the notes after them.", "values": {"magnetic_order": "ferromagnetic", "kind_of_order_is_decided_in_this_method": false, "net_moment_μB_per_formula_unit": 3.0, "magnetisation_T": 0.14, "site_moments_μB": {"Cr": 2.74}, "list_of_orders": [{"order": "spins opposed in 2/3 of the Cr–Cr pairs at 6.21 Å and all at 7.31 Å", "energy_meV_per_magnetic_atom": -0.3}, {"order": "spins opposed in 2/3 of the Cr–Cr pairs at 6.21 Å and none at 7.31 Å", "energy_meV_per_magnetic_atom": -0.3}, {"order": "spins opposed in none of the Cr–Cr pairs at 6.21 Å and all at 7.31 Å", "energy_meV_per_magnetic_atom": 0.0}, {"order": "parallel spins", "energy_meV_per_magnetic_atom": 0}]}, "structure": {"cell": {"a": 6.214, "c": 7.309}, "sites": [["Rb", "1a", 0, 0, 0], ["Zn", "1d", "1/3", "2/3", 0.5], ["Cr", "1f", "2/3", "1/3", 0.5], ["Cl", "6l", 0.3709, 0.011, 0.3138]], "relaxed_in": "r²SCAN+U+rVV10 (U = 1 eV on Cr)", "starting_structure": "a calculated one from the Alexandria database"}, "ground_state": {"method": "r²SCAN+U+rVV10", "program": "dft", "energy_above_hull_meV_per_atom": 37}, "notes_on_the_results": {"notes": ["By their coarse meshes of k-points, the list's energies can be several meV off.", "The lowest orders that were compared lie within 1 meV per magnetic atom of each other, so in this method the crystal would order only below about 10 K, if at all, unless other pairs of spins couple more strongly.", "The magnetic order is undecided, since the lowest states are too close to rank with confidence. One of them has opposed spins and no net moment, and the values are for another.", "No state is clearly lower than this one, of those found from five collinear starts. The list's distances and energies, per Cr, are from rougher runs with fewer k-points, on the structure relaxed from parallel spins. With the full k-points, and relaxed only where that promised a gain, the best other state lies 0.3 meV per Cr lower. That is so slight that parallel spins are shown by convention. The gap depends on the order: in r²SCAN+U+rVV10 and on the same k-points, another state, with opposed spins and no net moment, has a gap that is 0.08 eV wider. The list leaves out the state without moments, which lies at +3416."]}}